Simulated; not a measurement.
{"formula": "YAsP4", "space_group": "P2_1/m", "property": "spin–orbit splittings at the band edges", "method": {"name": "r²SCAN with spin–orbit coupling", "program": "dft", "known_error": "In our tests on 11 semiconductors with no atom heavier than tellurium, r²SCAN's split-off energies were typically 5% under the measured ones (in Carrier and Wei, arXiv:cond-mat/0403409), while its gaps are usually too narrow, and its spin splittings have had only one test against measurement (Sakano et al., arXiv:1205.3005)."}, "notes": ["The bands, and so the gap, were made self-consistent with spin–orbit coupling, with no atom moved.", "The crystal has an inversion, which with time reversal keeps every level twofold, so no band's spins are split.", "Coordinates of k are in the reciprocal axes of the conventional cell."], "caution": "The crystal's structure or ground state is in some doubt; see the notes after the results.", "structure": {"cell": {"a": 5.004, "b": 9.553, "c": 5.418, "beta": 101.84}, "sites": [["Y", "2e", 0.014, 0.25, 0.1562], ["As", "2e", 0.7368, 0.25, 0.6109], ["P", "4f", 0.2887, 0.0255, 0.9042], ["P", "4f", 0.3827, 0.0886, 0.5481]], "relaxed_in": "r²SCAN", "starting_structure": "a calculated one, made by putting other elements into a structure from the Materials Project or the Crystallography Open Database and relaxing it with the learned potential PET-OMat"}, "values": {"r²SCAN_gap_without_the_coupling_eV": 0.44, "r²SCAN_gap_with_the_coupling_eV": 0.44, "valence_top_at": "zone-boundary point k = (0.5, 0, 0)", "conduction_bottom_at": "near k = (0, 0.08, 0.5)", "valence_spin_splitting_meV": 0, "valence_spin_splitting_coefficient_α_eV_Å": 0, "conduction_spin_splitting_meV": 0, "conduction_spin_splitting_coefficient_α_eV_Å": 0}, "ground_state": {"method": "r²SCAN", "program": "dft", "energy_above_hull_meV_per_atom": 15, "magnetic_order": "none"}, "notes_on_the_results": {"notes": ["Without the coupling, neither edge is a threefold level that lies clear of the other bands, so no split-off energy is given.", "The remaining notes are on the crystal's structure and ground state.", "In r²SCAN, a gap as narrow as this crystal's is often half the real one, or less."]}, "run_times": {"this_property": ["r²SCAN+SOC single point with band energies (12 atoms, 60 k-points, with a search for the band edges over many further k-points): 24 s on 16 vCPUs (AMD EPYC)."]}}